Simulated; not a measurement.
{"formula": "VCrAl", "space_group": "I4mm", "property": "magnetocrystalline anisotropy and orbital moments", "method": {"name": "r²SCAN with spin–orbit coupling, in the projected form, by second variation", "program": "dft", "known_error": "Our tests hardly cover such a crystal, and so don't give its error. r²SCAN has no unique form for spins that can tilt. On 60 random magnets with small cells, in the DFT code but with older PAW data and coarser k-meshes, the spin–orbit part in its multicollinear form, which we trust less, differed from the projected form's by a median of 21%, and had the other sign for 6. In the projected form, second variation came within 10% of self-consistent runs for 56 of the 58 of those that had both."}, "notes": ["The anisotropy is for 0 K, and includes the dipolar energy. We haven't tested the orbital moments against measurements.", "The remaining notes are on the crystal's structure and ground state.", "r²SCAN can choose the wrong magnetic order, or give one to a crystal that really has none."], "caution": "Some of these results are doubtful; see the notes after them.", "structure": {"cell": {"a": 3.125, "c": 8.598}, "sites": [["V", "2a", 0, 0, 0], ["Cr", "2a", 0, 0, 0.358], ["Al", "2a", 0, 0, 0.6826]], "relaxed_in": "r²SCAN", "starting_structure": "a calculated one from the Open Quantum Materials Database"}, "values": {"anisotropy_constant_MJ_per_m3": 0.073, "anisotropy_energy_meV_per_magnetic_atom": 0.0095, "easy_axis": "c", "direction_is_clear_of_the_known_error": false, "orbital_moments_μB": {"spins along c": {"V": -0.017, "Cr": -0.007}, "spins along a": {"V": -0.017, "Cr": -0.004}}}, "ground_state": {"method": "r²SCAN", "program": "dft", "energy_above_hull_meV_per_atom": null, "magnetic_order": "ferrimagnetic"}, "notes_on_the_results": {"notes": ["In the calculated order, spins are opposed in all of the Cr–V pairs at 2.52 Å and in all at 3.08 Å. The real crystal's pattern can be another.", "These values may be far off, even in sign, since it is an insulator whose V has 1 of one spin's d orbitals, and none of the other's, over 80% full.", "Spin–orbit coupling is added to the collinear state by second variation. In r²SCAN the spin moments within atomic spheres are V 1.79, Cr −2.08, Al 0.05 μB. The magnetic atoms are taken to be those of V and Cr. Without spin–orbit coupling, and on a rough k-mesh, the gap is about 0.4 eV.", "The easy axis comes out as c. Spins at right angles to it, along a, cost 0.0095 meV per magnetic atom more, so K = 0.073 MJ/m³, to within about 0.002 from the k-points and their smearing. K is less than semilocal functionals usually miss by in an insulator, so which direction is easier isn't settled.", "In meV per magnetic atom, the energy along a less that along c is made of +0.0260 from spin–orbit coupling in second variation and −0.0165 from the dipolar fields between the atoms (without a sample's shape). Half the change in each element's spin–orbit energy is V +0.0062, Cr +0.0207, Al −0.0006. That splits what two elements cause together equally between them, and would add up to the first part if second order were exact.", "Orbital moments are means over a site's atoms, projected on orthogonalised (Löwdin) atomic orbitals, in second variation, and positive where parallel to the atom's spin.", "The dipolar part is summed over the spin density of the run without spin–orbit coupling. It leaves out each atom's field on itself, taking an atom to be all the points that lie nearest to it. With touching spheres as the atoms, it would be −0.0148 meV per magnetic atom, in place of −0.0165.", "In its projected form, r²SCAN sees the spin density only along the direction that is being tested, so a tilt of the spins away from that direction has no exchange field.", "The finest k-mesh has 11,664 points, with a smearing of 0.05 eV. The directions are compared by their free energies at that smearing. The PAW data and the cutoff, of 528 eV, are the defaults of the DFT code.", "The remaining notes are on the crystal's structure and ground state.", "Calculated moments can open a gap as narrow as this crystal's in one that is really a metal, as r²SCAN's do in TaSe₂, though a real gap may also be wider.", "The energy above the hull isn't given."]}, "run_times": {"this_property": ["r²SCAN single point (3 atoms, 432 k-points, spin-polarised): 12 s on 4 vCPUs (Intel Xeon).", "NumPy and SciPy, dipolar sum over the spin density: 2 s on 4 vCPUs (Intel Xeon).", "r²SCAN single point with force-theorem magnetic anisotropy, continued from the converged state, 2 runs (3 atoms, 432 k-points, spin-polarised): 64 s (3,456-point k-mesh for the non-self-consistent bands) and 1.7 min (11,664-point k-mesh for the non-self-consistent bands) on 4 vCPUs (Intel Xeon).", "Together these used 12 vCPU-minutes."]}}